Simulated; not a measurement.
{"formula": "Y3ScZn", "space_group": "Cmcm", "property": "orbital make-up of the electronic states", "method": {"name": "r²SCAN, with Löwdin's projections of the states", "program": "our DFT code", "known_error": "In our tests on 61 crystals, our DFT code and VASP agreed within 0.05 eV on a centre and 1 point on a share nine times in ten, but another choice of orbitals often changes a share by 10 to 60% of itself, and typically moves a centre by 0.1 eV, or by 0.3 for an early metal's d and 0.7 for a metal's p."}, "notes": ["Our DFT code projects the states on free atoms' orbitals, made orthogonal by Löwdin's method, and our own script averages over energy, so counts and shares are approximate.", "A shell's centre is the mean energy of the middle 80% of its filled states, over all its element's atoms, and its marks are the means around their 10% and 90% points. Its count includes its share of the bonds, so a formally empty shell has one too.", "In our tests against measurement (in arXiv:1505.05245 and arXiv:2007.11150), r²SCAN put the d states of Zn and Cd 1.6 to 3.2 eV too high.", "Energies are from the Fermi level, and states are counted down to −17 eV. A shell may have gaps between its marks, so its centre is a mean and needn't be a level. Weight in a distant band can pull a mark far out, and the centre too.", "Densities of states are of both spins, and are converged to about 5%, except beside narrow peaks and in dips. Those at the Fermi level are averaged over about 0.1 eV, so beside a steep edge they take in its tail.", "The rest of the states lies in shells that aren't named, such as most elements' outer s, or in no orbital, as between the atoms. Most metals' empty p shells aren't projected on, so their neighbours' counts and shares take in part of that weight.", "The d shells of Y and Sc are wide enough to take in part of the neighbours' states, so their weight in the filled states and at the Fermi level can be too high."], "caution": "The crystal's structure or ground state is in some doubt; see the notes after the results.", "values": {"filled_shells": {"Y 4d": {"electrons_per_atom": 2.3, "centre_eV": -1.1, "lower_mark_eV": -3.1, "upper_mark_eV": -0.2}, "Sc 3d": {"electrons_per_atom": 1.7, "centre_eV": -0.85, "lower_mark_eV": -1.9, "upper_mark_eV": -0.2}, "Zn 3d": {"electrons_per_atom": 9.9, "centre_eV": -7.14, "lower_mark_eV": -7.2, "upper_mark_eV": -7.0}}, "states_at_the_fermi_level_per_eV_per_atom": 0.96, "mean_states_per_eV_per_atom_in_ranges_from_the_fermi_level": {"−1.5 to 0 eV": 1.03, "−0.3 to 0 eV": 0.93, "0 to 0.3 eV": 0.98, "0 to 1.5 eV": 1.12}, "shares_at_the_fermi_level_percent": {"Y 4d": 66, "Sc 3d": 18, "the rest": 16}, "states_at_the_fermi_level_per_eV_per_atom_of_its_element": {"Y 4d": 1.05, "Sc 3d": 0.88, "Zn 3d": 0.016}}, "structure": {"cell": {"a": 3.569, "b": 28.584, "c": 5.325}, "sites": [["Y", "4c", 0, 0.0449, 0.25], ["Y", "4c", 0, 0.6636, 0.25], ["Y", "4c", 0, 0.8729, 0.25], ["Sc", "4c", 0, 0.2665, 0.25], ["Zn", "4c", 0, 0.4587, 0.25]], "relaxed_in": "r²SCAN", "starting_structure": "a calculated one from the Alexandria database"}, "ground_state": {"method": "r²SCAN", "program": "our DFT code", "energy_above_hull_meV_per_atom": 59, "magnetic_order": "antiferromagnetic"}, "notes_on_the_results": {"notes": ["Within 1.5 eV of the Fermi level the density of states, per eV and atom and averaged over about 0.1 eV, is highest (1.70) at the upper end of that range. Within 1.5 eV of the Fermi level it is lowest (0.63) at +0.80 eV.", "The remaining notes are on the crystal's structure and ground state.", "DFT often gives a metal weak moments that the real one lacks, so this one's may not be real.", "In its magnetic order, a distortion shifts atoms by up to 0.02 Å, which is averaged out in the structure that is given."]}, "run_times": {"this_property": ["Our DFT code, r²SCAN single point with density of states, 2 runs (20 atoms, 400 k-points, 2,527-point k-mesh for the density of states, spin-polarised): 10 to 11 min each on 16 vCPUs (AMD EPYC)."]}}